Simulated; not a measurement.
{"material": "amorphous Al₀.₉Sn₀.₁O₁.₅₅ on 4H-SiC", "family": "amorphous insulators on GaN and silicon carbide", "design": {"channel": "4H-SiC", "host": "Al", "guest": "Sn", "share": 0.1, "nitrogen": 0}, "what": "one periodic stack of amorphous Al₀.₉Sn₀.₁O₁.₅₅ and 4H-SiC(0001), with two interfaces", "formula": "Al40Sn4C120H24O80Si120", "method": "Quenched from the melt with the learned potential PET-MAD, and partly relaxed in r²SCAN with the channel's inner planes held. The barriers use this stack's line-up, HSE06 edges for the channel, and dielectric-dependent PBE0 edges for the vibrating glass. The channel is two mirrored halves, whose backs are capped with hydrogen and face each other across a gap.", "check_against_measurements": {"summary": "Barriers for holes were compared with 18 photoemission values from three groups, mostly of simple oxides on GaN. A change of insulator within one group's values was 0.63 eV off, against 1.03 eV for predicting no change, but among the metal oxides alone it was hardly better than predicting no change. Barriers for electrons failed the same check (1.6 eV off, no better than no change), and oxynitrides, the interface's own dipole and the other properties are unchecked.", "properties": {"barrier for holes": {"bar": "missed, with an error in a change of 0.63 eV, where 0.5 was allowed and predicting no change gives 1.03", "least_change_taken_as_resolved": "0.65 eV"}}, "failed": {"barrier for electrons": "an error in a change of 1.63 eV, against a bar of 0.50 and 1.60 for predicting no change"}}, "known_limit": "Against 12 measured cases on GaN and SiC, ten of this method's conduction edges were within about 0.8 eV, as often high as low. MgO's was about 3 eV too low, and that of an oxide of Al and Ti 1.5 eV too high. So a change in the barrier for electrons between insulators was no better than predicting none.", "caveats": ["By our own rule, a cell is partly crystallised if its cations' strongest Bragg peak is over half a perfect crystal's. Glassy ones have 0.15 to 0.4 of it, and some lie between.", "The hybrid's gaps of these glasses can miss those of real films by about 2 eV either way. Silica's is 9.9 eV against a measured 8.9 (Afanas'ev and Stesmans, 2000), and MgO's barriers on GaN are 2.3 eV for holes and 0.1 for electrons, against a measured 1.2 and 2.8 (Supardan and colleagues, 2019)."], "against_photoemission": "This very pair wasn't compared. In the check's Al₂O₃ on 4H-SiC, the insulator's conduction edge over the channel's valence edge is 0.82 eV below one group's measured value, and the barrier for holes is 0.71 eV above one group's measured value. This design may miss by another amount.", "quench_ps": 13.8, "partly_crystallised": false, "strongest_bragg_peak_of_the_cations": 0.301, "barriers_ev": {"electrons": -0.314, "holes": 3.221}, "r2scan_gap_at_one_k_point_ev": 0.843, "largest_force_left_ev_angstrom": 0.123, "structure_from_learned_potential": {"lattice_angstrom": [[9.228, 5.328, 0.0], [-9.228, 5.328, 0.0], [0.0, 0.0, 44.224]], "sites_fractional": [["Si", 0.0009, 0.5063, 0.619], ["Si", 0.161, 0.8359, 0.6204], ["Si", 0.9989, 0.0052, 0.6194], ["Si", 0.1657, 0.3379, 0.619], ["Si", 0.3307, 0.6754, 0.6195], ["Si", 0.3266, 0.1768, 0.6235], ["Si", 0.4995, 0.5049, 0.6199], ["Si", 0.6603, 0.8363, 0.619], ["Si", 0.4989, 0.0044, 0.6183], ["Si", 0.6622, 0.3348, 0.6203], ["Si", 0.8303, 0.6733, 0.6199], ["Si", 0.8371, 0.1753, 0.6181], ["C", 0.1645, 0.6726, 0.6049], ["C", 0.3296, 0.0061, 0.608], ["C", 0.1639, 0.1711, 0.6051], ["C", 0.3328, 0.5066, 0.6063], ["C", 0.4967, 0.8377, 0.6042], ["C", 0.4969, 0.336, 0.6065], ["C", 0.665, 0.6711, 0.6051], ["C", 0.8308, 0.0038, 0.6059], ["C", 0.6667, 0.1711, 0.6052], ["C", 0.8307, 0.504, 0.6069], ["C", 0.9973, 0.8371, 0.6055], ["C", 0.0013, 0.3402, 0.6044], ["Si", 0.1664, 0.6679, 0.5626], ["Si", 0.3322, 0.0015, 0.5638], ["Si", 0.1667, 0.1674, 0.5629], ["Si", 0.3334, 0.5012, 0.5631], ["Si", 0.4993, 0.8337, 0.5622], ["Si", 0.499, 0.3332, 0.5635], ["Si", 0.6664, 0.6672, 0.5627], ["Si", 0.8329, 0.0005, 0.5629], ["Si", 0.6666, 0.1675, 0.5626], ["Si", 0.8325, 0.5007, 0.5633], ["Si", 0.9996, 0.8337, 0.5628], ["Si", 0.0004, 0.3344, 0.5622], ["C", 0.1667, 0.5, 0.5486], ["C", 0.3333, 0.8333, 0.5486], ["C", 0.1667, 1.0, 0.5486], ["C", 0.3333, 0.3333, 0.5486], ["C", 0.5, 0.6667, 0.5486], ["C", 0.5, 0.1667, 0.5486], ["C", 0.6667, 0.5, 0.5486], ["C", 0.8333, 0.8333, 0.5486], ["C", 0.6667, 1.0, 0.5486], ["C", 0.8333, 0.3333, 0.5486], ["C", 0.0, 0.6667, 0.5486], ["C", 0.0, 0.1667, 0.5486], ["Si", 0.1667, 0.5, 0.5058], ["Si", 0.3333, 0.8333, 0.5058], ["Si", 0.1667, 1.0, 0.5058], ["Si", 0.3333, 0.3333, 0.5058], ["Si", 0.5, 0.6667, 0.5058], ["Si", 0.5, 0.1667, 0.5058], ["Si", 0.6667, 0.5, 0.5058], ["Si", 0.8333, 0.8333, 0.5058], ["Si", 0.6667, 1.0, 0.5058], ["Si", 0.8333, 0.3333, 0.5058], ["Si", 0.0, 0.6667, 0.5058], ["Si", 0.0, 0.1667, 0.5058], ["C", 0.1667, 0.6667, 0.4915], ["C", 0.3333, 0.0, 0.4915], ["C", 0.1667, 0.1667, 0.4915], ["C", 0.3333, 0.5, 0.4915], ["C", 0.5, 0.8333, 0.4915], ["C", 0.5, 0.3333, 0.4915], ["C", 0.6667, 0.6667, 0.4915], ["C", 0.8333, 0.0, 0.4915], ["C", 0.6667, 0.1667, 0.4915], ["C", 0.8333, 0.5, 0.4915], ["C", 0.0, 0.8333, 0.4915], ["C", 0.0, 0.3333, 0.4915], ["Si", 0.1667, 0.6667, 0.4489], ["Si", 0.3333, 0.0, 0.4489], ["Si", 0.1667, 0.1667, 0.4489], ["Si", 0.3333, 0.5, 0.4489], ["Si", 0.5, 0.8333, 0.4489], ["Si", 0.5, 0.3333, 0.4489], ["Si", 0.6667, 0.6667, 0.4489], ["Si", 0.8333, 0.0, 0.4489], ["Si", 0.6667, 0.1667, 0.4489], ["Si", 0.8333, 0.5, 0.4489], ["Si", 0.0, 0.8333, 0.4489], ["Si", 0.0, 0.3333, 0.4489], ["C", 1.0, 0.5, 0.4348], ["C", 0.1667, 0.8333, 0.4348], ["C", 0.0, 0.0, 0.4348], ["C", 0.1667, 0.3333, 0.4348], ["C", 0.3333, 0.6667, 0.4348], ["C", 0.3333, 0.1667, 0.4348], ["C", 0.5, 0.5, 0.4348], ["C", 0.6667, 0.8333, 0.4348], ["C", 0.5, 1.0, 0.4348], ["C", 0.6667, 0.3333, 0.4348], ["C", 0.8333, 0.6667, 0.4348], ["C", 0.8333, 0.1667, 0.4348], ["Si", 1.0, 0.5, 0.3919], ["Si", 0.1667, 0.8333, 0.3919], ["Si", 0.0, 0.0, 0.3919], ["Si", 0.1667, 0.3333, 0.3919], ["Si", 0.3333, 0.6667, 0.3919], ["Si", 0.3333, 0.1667, 0.3919], ["Si", 0.5, 0.5, 0.3919], ["Si", 0.6667, 0.8333, 0.3919], ["Si", 0.5, 1.0, 0.3919], ["Si", 0.6667, 0.3333, 0.3919], ["Si", 0.8333, 0.6667, 0.3919], ["Si", 0.8333, 0.1667, 0.3919], ["C", 0.1667, 0.6667, 0.3777], ["C", 0.3333, 0.0, 0.3777], ["C", 0.1667, 0.1667, 0.3777], ["C", 0.3333, 0.5, 0.3777], ["C", 0.5, 0.8333, 0.3777], ["C", 0.5, 0.3333, 0.3777], ["C", 0.6667, 0.6667, 0.3777], ["C", 0.8333, 0.0, 0.3777], ["C", 0.6667, 0.1667, 0.3777], ["C", 0.8333, 0.5, 0.3777], ["C", 0.0, 0.8333, 0.3777], ["C", 0.0, 0.3333, 0.3777], ["H", 0.1667, 0.6667, 0.3535], ["H", 0.3333, 0.0, 0.3535], ["H", 0.1667, 0.1667, 0.3535], ["H", 0.3333, 0.5, 0.3535], ["H", 0.5, 0.8333, 0.3535], ["H", 0.5, 0.3333, 0.3535], ["H", 0.6667, 0.6667, 0.3535], ["H", 0.8333, 0.0, 0.3535], ["H", 0.6667, 0.1667, 0.3535], ["H", 0.8333, 0.5, 0.3535], ["H", 0.0, 0.8333, 0.3535], ["H", 0.0, 0.3333, 0.3535], ["Si", 0.0084, 0.5036, 0.9992], ["Si", 0.1731, 0.8412, 0.9981], ["Si", 0.0013, 0.0027, 0.0005], ["Si", 0.1695, 0.3341, 0.0004], ["Si", 0.3401, 0.6685, 0.9997], ["Si", 0.3365, 0.1663, 0.0006], ["Si", 0.5008, 0.498, 0.0017], ["Si", 0.67, 0.8357, 0.9981], ["Si", 0.5045, 0.9985, 0.9994], ["Si", 0.6712, 0.3343, 0.0005], ["Si", 0.8374, 0.6709, 0.9978], ["Si", 0.8357, 0.1719, 0.9997], ["C", 0.173, 0.6726, 0.013], ["C", 0.3385, 0.0018, 0.0141], ["C", 0.1684, 0.1673, 0.0138], ["C", 0.3343, 0.499, 0.0147], ["C", 0.5049, 0.8336, 0.0141], ["C", 0.5032, 0.3336, 0.0152], ["C", 0.6687, 0.6676, 0.0132], ["C", 0.835, 0.0027, 0.0137], ["C", 0.6687, 0.1672, 0.0143], ["C", 0.8391, 0.5041, 0.0127], ["C", 0.0033, 0.8364, 0.0133], ["C", 0.0045, 0.3354, 0.0142], ["Si", 0.1679, 0.6683, 0.0562], ["Si", 0.3344, 1.0, 0.0566], ["Si", 0.1666, 0.1666, 0.057], ["Si", 0.3331, 0.4998, 0.0573], ["Si", 0.501, 0.8334, 0.0566], ["Si", 0.5007, 0.3332, 0.0573], ["Si", 0.6672, 0.6671, 0.0564], ["Si", 0.8332, 0.0002, 0.0566], ["Si", 0.6667, 0.1665, 0.0568], ["Si", 0.8345, 0.5012, 0.0562], ["Si", 0.0005, 0.8336, 0.0564], ["Si", 0.0008, 0.3337, 0.0569], ["C", 0.1667, 0.5, 0.071], ["C", 0.3333, 0.8333, 0.071], ["C", 0.1667, 1.0, 0.071], ["C", 0.3333, 0.3333, 0.071], ["C", 0.5, 0.6667, 0.071], ["C", 0.5, 0.1667, 0.071], ["C", 0.6667, 0.5, 0.071], ["C", 0.8333, 0.8333, 0.071], ["C", 0.6667, 1.0, 0.071], ["C", 0.8333, 0.3333, 0.071], ["C", 0.0, 0.6667, 0.071], ["C", 0.0, 0.1667, 0.071], ["Si", 0.1667, 0.5, 0.1139], ["Si", 0.3333, 0.8333, 0.1139], ["Si", 0.1667, 1.0, 0.1139], ["Si", 0.3333, 0.3333, 0.1139], ["Si", 0.5, 0.6667, 0.1139], ["Si", 0.5, 0.1667, 0.1139], ["Si", 0.6667, 0.5, 0.1139], ["Si", 0.8333, 0.8333, 0.1139], ["Si", 0.6667, 1.0, 0.1139], ["Si", 0.8333, 0.3333, 0.1139], ["Si", 0.0, 0.6667, 0.1139], ["Si", 0.0, 0.1667, 0.1139], ["C", 0.1667, 0.6667, 0.1281], ["C", 0.3333, 0.0, 0.1281], ["C", 0.1667, 0.1667, 0.1281], ["C", 0.3333, 0.5, 0.1281], ["C", 0.5, 0.8333, 0.1281], ["C", 0.5, 0.3333, 0.1281], ["C", 0.6667, 0.6667, 0.1281], ["C", 0.8333, 0.0, 0.1281], ["C", 0.6667, 0.1667, 0.1281], ["C", 0.8333, 0.5, 0.1281], ["C", 0.0, 0.8333, 0.1281], ["C", 0.0, 0.3333, 0.1281], ["Si", 0.1667, 0.6667, 0.1708], ["Si", 0.3333, 0.0, 0.1708], ["Si", 0.1667, 0.1667, 0.1708], ["Si", 0.3333, 0.5, 0.1708], ["Si", 0.5, 0.8333, 0.1708], ["Si", 0.5, 0.3333, 0.1708], ["Si", 0.6667, 0.6667, 0.1708], ["Si", 0.8333, 0.0, 0.1708], ["Si", 0.6667, 0.1667, 0.1708], ["Si", 0.8333, 0.5, 0.1708], ["Si", 0.0, 0.8333, 0.1708], ["Si", 0.0, 0.3333, 0.1708], ["C", 1.0, 0.5, 0.1849], ["C", 0.1667, 0.8333, 0.1849], ["C", 0.0, 0.0, 0.1849], ["C", 0.1667, 0.3333, 0.1849], ["C", 0.3333, 0.6667, 0.1849], ["C", 0.3333, 0.1667, 0.1849], ["C", 0.5, 0.5, 0.1849], ["C", 0.6667, 0.8333, 0.1849], ["C", 0.5, 1.0, 0.1849], ["C", 0.6667, 0.3333, 0.1849], ["C", 0.8333, 0.6667, 0.1849], ["C", 0.8333, 0.1667, 0.1849], ["Si", 1.0, 0.5, 0.2277], ["Si", 0.1667, 0.8333, 0.2277], ["Si", 0.0, 0.0, 0.2277], ["Si", 0.1667, 0.3333, 0.2277], ["Si", 0.3333, 0.6667, 0.2277], ["Si", 0.3333, 0.1667, 0.2277], ["Si", 0.5, 0.5, 0.2277], ["Si", 0.6667, 0.8333, 0.2277], ["Si", 0.5, 1.0, 0.2277], ["Si", 0.6667, 0.3333, 0.2277], ["Si", 0.8333, 0.6667, 0.2277], ["Si", 0.8333, 0.1667, 0.2277], ["C", 0.1667, 0.6667, 0.242], ["C", 0.3333, 0.0, 0.242], ["C", 0.1667, 0.1667, 0.242], ["C", 0.3333, 0.5, 0.242], ["C", 0.5, 0.8333, 0.242], ["C", 0.5, 0.3333, 0.242], ["C", 0.6667, 0.6667, 0.242], ["C", 0.8333, 0.0, 0.242], ["C", 0.6667, 0.1667, 0.242], ["C", 0.8333, 0.5, 0.242], ["C", 0.0, 0.8333, 0.242], ["C", 0.0, 0.3333, 0.242], ["H", 0.1667, 0.6667, 0.2662], ["H", 0.3333, 0.0, 0.2662], ["H", 0.1667, 0.1667, 0.2662], ["H", 0.3333, 0.5, 0.2662], ["H", 0.5, 0.8333, 0.2662], ["H", 0.5, 0.3333, 0.2662], ["H", 0.6667, 0.6667, 0.2662], ["H", 0.8333, 0.0, 0.2662], ["H", 0.6667, 0.1667, 0.2662], ["H", 0.8333, 0.5, 0.2662], ["H", 0.0, 0.8333, 0.2662], ["H", 0.0, 0.3333, 0.2662], ["Al", 0.6954, 0.9031, 0.7228], ["Al", 0.549, 0.0469, 0.805], ["O", 0.4912, 0.1843, 0.8056], ["O", 0.8425, 0.0819, 0.7432], ["Al", 0.0189, 0.7884, 0.7698], ["Al", 0.4454, 0.8409, 0.8525], ["O", 0.6678, 0.8281, 0.7612], ["O", 0.6891, 0.8431, 0.9611], ["O", 0.6336, 0.8228, 0.6555], ["O", 0.5038, 0.5078, 0.6566], ["Al", 0.3419, 0.5031, 0.9441], ["O", 0.1946, 0.8768, 0.7547], ["O", 0.8421, 0.6961, 0.9612], ["O", 0.2052, 0.1243, 0.7866], ["O", 0.6202, 0.9996, 0.7044], ["O", 0.6616, 0.2951, 0.8663], ["Sn", 0.8361, 0.499, 0.7303], ["O", 0.1602, 0.1463, 0.9074], ["O", 0.1812, 0.3333, 0.9609], ["Al", 0.1928, 0.2287, 0.6864], ["O", 0.3798, 0.1851, 0.7419], ["O", 0.5756, 0.8683, 0.8154], ["O", 0.8555, 0.203, 0.6554], ["O", 0.4897, 0.4175, 0.773], ["Al", 0.1999, 0.8824, 0.923], ["Sn", 0.6435, 0.657, 0.6837], ["O", 0.8507, 0.3338, 0.7057], ["Al", 0.4696, 0.3816, 0.7336], ["Al", 0.822, 0.2252, 0.9264], ["Al", 0.1008, 0.6809, 0.8296], ["Al", 0.749, 0.8998, 0.8274], ["O", 0.8939, 0.3377, 0.8478], ["O", 0.9845, 0.6239, 0.8607], ["Al", 0.3874, 0.6407, 0.8943], ["O", 0.4491, 0.8267, 0.897], ["Al", 0.077, 0.1712, 0.9383], ["O", 0.0713, 0.0695, 0.8529], ["Al", 0.5524, 0.3091, 0.8374], ["O", 0.6578, 0.3313, 0.9638], ["O", 0.3908, 0.1743, 0.862], ["O", 0.5315, 0.7351, 0.7066], ["O", 0.1538, 0.3191, 0.8174], ["O", 0.6507, 0.125, 0.9085], ["Al", 0.5132, 0.1738, 0.8914], ["Al", 0.4771, 0.8399, 0.6807], ["O", 0.771, 0.573, 0.8892], ["O", 0.703, 0.7093, 0.8205], ["O", 0.1421, 0.0536, 0.7077], ["O", 0.9027, 0.3987, 0.9086], ["Al", 0.3954, 0.2333, 0.7813], ["O", 0.1363, 0.8155, 0.658], ["O", 0.524, 0.457, 0.85], ["O", 0.9907, 0.9256, 0.7561], ["O", 0.3548, 0.6527, 0.9635], ["O", 0.3081, 0.1963, 0.6592], ["Al", 0.0653, 0.5362, 0.9262], ["Al", 0.1911, 0.4658, 0.7956], ["O", 0.6573, 0.3215, 0.6576], ["Al", 0.5062, 0.9652, 0.9251], ["O", 0.3906, 0.5902, 0.7995], ["O", 0.739, 0.1717, 0.8082], ["O", 0.0211, 0.5127, 0.656], ["Al", 0.4893, 0.7671, 0.7793], ["Al", 0.8018, 0.6234, 0.8054], ["Sn", 0.9974, 0.8636, 0.6863], ["O", 0.1304, 0.9012, 0.8867], ["O", 0.9984, 0.7514, 0.8091], ["Al", 0.838, 0.8427, 0.9444], ["O", 0.9947, 0.0098, 0.9617], ["Al", 0.8483, 0.4457, 0.8733], ["O", 0.1552, 0.3358, 0.6561], ["Al", 0.1637, 0.6844, 0.6824], ["Al", 0.7423, 0.1581, 0.8504], ["O", 0.795, 0.0164, 0.8595], ["Al", 0.0905, 0.1385, 0.8156], ["Al", 0.1865, 0.0461, 0.7465], ["O", 0.515, 0.0041, 0.6556], ["O", 0.8825, 0.8635, 0.9047], ["Al", 0.5806, 0.4917, 0.891], ["O", 0.1841, 0.8666, 0.962], ["O", 0.5102, 0.983, 0.9632], ["O", 0.4792, 0.4722, 0.9639], ["O", 0.0685, 0.6952, 0.9167], ["O", 0.519, 0.3272, 0.9112], ["O", 0.3239, 0.8302, 0.7034], ["O", 0.4685, 0.9321, 0.7718], ["Al", 0.856, 0.9619, 0.7673], ["O", 0.7437, 0.4454, 0.816], ["O", 0.4736, 0.5544, 0.9104], ["Al", 0.9523, 0.2748, 0.7386], ["O", 0.9979, 0.6813, 0.7076], ["O", 0.1511, 0.5312, 0.7024], ["O", 0.9026, 0.0087, 0.8047], ["O", 0.0645, 0.5275, 0.8059], ["O", 0.8265, 0.6904, 0.6577], ["O", 0.5457, 0.0334, 0.8485], ["Al", 0.5013, 0.3222, 0.9502], ["Al", 0.866, 0.3706, 0.8064], ["O", 0.3347, 0.3992, 0.7137], ["O", 0.1306, 0.3923, 0.7579], ["O", 0.2828, 0.7925, 0.8349], ["O", 0.0455, 0.2537, 0.7054], ["O", 0.8078, 0.8319, 0.706], ["O", 0.3381, 0.6768, 0.7512], ["O", 0.3274, 0.7039, 0.6562], ["O", 0.6443, 0.4843, 0.7144], ["O", 0.845, 0.6315, 0.7647], ["O", 0.0229, 0.4975, 0.9634], ["Al", 0.2577, 0.5064, 0.7294], ["O", 0.3794, 0.0196, 0.9134], ["Al", 0.9563, 0.7313, 0.8906], ["Al", 0.0276, 0.3705, 0.6787], ["Al", 0.3319, 0.8397, 0.7431], ["O", 0.3412, 0.1781, 0.9638], ["O", 0.8411, 0.1868, 0.9634], ["Sn", 0.6835, 0.1755, 0.6796], ["Al", 0.215, 0.0844, 0.8763], ["Al", 0.5032, 0.5885, 0.8291], ["O", 0.2244, 0.5291, 0.9139], ["Al", 0.9461, 0.0406, 0.8848], ["O", 0.9326, 0.1527, 0.9133], ["O", 0.0033, 0.0075, 0.6561], ["O", 0.4464, 0.6681, 0.8568], ["O", 0.8673, 0.3708, 0.7617]]}, "structure_after_r2scan": {"lattice_angstrom": [[9.228, 5.328, 0.0], [-9.228, 5.328, 0.0], [0.0, 0.0, 44.224]], "sites_fractional": [["Si", 0.0012, 0.502, 0.6192], ["Si", 0.1592, 0.8307, 0.6205], ["Si", 0.9966, 0.001, 0.6191], ["Si", 0.164, 0.333, 0.618], ["Si", 0.3301, 0.6723, 0.6194], ["Si", 0.3247, 0.1693, 0.6226], ["Si", 0.4977, 0.5004, 0.6203], ["Si", 0.6577, 0.831, 0.6198], ["Si", 0.4984, 0.001, 0.6184], ["Si", 0.6619, 0.3317, 0.6206], ["Si", 0.8269, 0.668, 0.6205], ["Si", 0.8361, 0.1712, 0.6179], ["C", 0.1636, 0.669, 0.6049], ["C", 0.3285, 0.001, 0.6079], ["C", 0.1622, 0.1662, 0.6046], ["C", 0.3317, 0.5032, 0.6065], ["C", 0.4962, 0.8347, 0.6043], ["C", 0.4957, 0.3321, 0.6067], ["C", 0.6629, 0.667, 0.6055], ["C", 0.8288, 0.9992, 0.6063], ["C", 0.6659, 0.1682, 0.6053], ["C", 0.8307, 0.501, 0.6074], ["C", 0.9954, 0.8332, 0.6061], ["C", 0.9997, 0.3364, 0.6041], ["Si", 0.1663, 0.6673, 0.5626], ["Si", 0.332, 0.0001, 0.5637], ["Si", 0.1661, 0.1663, 0.5625], ["Si", 0.3333, 0.5008, 0.5631], ["Si", 0.4993, 0.8333, 0.5623], ["Si", 0.4989, 0.3327, 0.5635], ["Si", 0.666, 0.6665, 0.5629], ["Si", 0.8324, 0.9996, 0.5629], ["Si", 0.6666, 0.167, 0.5626], ["Si", 0.8327, 0.5002, 0.5634], ["Si", 0.9992, 0.8331, 0.563], ["Si", 0.0001, 0.334, 0.5621], ["C", 0.1667, 0.5, 0.5486], ["C", 0.3333, 0.8333, 0.5486], ["C", 0.1667, 1.0, 0.5486], ["C", 0.3333, 0.3333, 0.5486], ["C", 0.5, 0.6667, 0.5486], ["C", 0.5, 0.1667, 0.5486], ["C", 0.6667, 0.5, 0.5486], ["C", 0.8333, 0.8333, 0.5486], ["C", 0.6667, 1.0, 0.5486], ["C", 0.8333, 0.3333, 0.5486], ["C", 0.0, 0.6667, 0.5486], ["C", 0.0, 0.1667, 0.5486], ["Si", 0.1667, 0.5, 0.5058], ["Si", 0.3333, 0.8333, 0.5058], ["Si", 0.1667, 1.0, 0.5058], ["Si", 0.3333, 0.3333, 0.5058], ["Si", 0.5, 0.6667, 0.5058], ["Si", 0.5, 0.1667, 0.5058], ["Si", 0.6667, 0.5, 0.5058], ["Si", 0.8333, 0.8333, 0.5058], ["Si", 0.6667, 1.0, 0.5058], ["Si", 0.8333, 0.3333, 0.5058], ["Si", 0.0, 0.6667, 0.5058], ["Si", 0.0, 0.1667, 0.5058], ["C", 0.1667, 0.6667, 0.4915], ["C", 0.3333, 0.0, 0.4915], ["C", 0.1667, 0.1667, 0.4915], ["C", 0.3333, 0.5, 0.4915], ["C", 0.5, 0.8333, 0.4915], ["C", 0.5, 0.3333, 0.4915], ["C", 0.6667, 0.6667, 0.4915], ["C", 0.8333, 0.0, 0.4915], ["C", 0.6667, 0.1667, 0.4915], ["C", 0.8333, 0.5, 0.4915], ["C", 0.0, 0.8333, 0.4915], ["C", 0.0, 0.3333, 0.4915], ["Si", 0.1667, 0.6667, 0.4489], ["Si", 0.3333, 0.0, 0.4489], ["Si", 0.1667, 0.1667, 0.4489], ["Si", 0.3333, 0.5, 0.4489], ["Si", 0.5, 0.8333, 0.4489], ["Si", 0.5, 0.3333, 0.4489], ["Si", 0.6667, 0.6667, 0.4489], ["Si", 0.8333, 0.0, 0.4489], ["Si", 0.6667, 0.1667, 0.4489], ["Si", 0.8333, 0.5, 0.4489], ["Si", 0.0, 0.8333, 0.4489], ["Si", 0.0, 0.3333, 0.4489], ["C", 1.0, 0.5, 0.4348], ["C", 0.1667, 0.8333, 0.4348], ["C", 0.0, 0.0, 0.4348], ["C", 0.1667, 0.3333, 0.4348], ["C", 0.3333, 0.6667, 0.4348], ["C", 0.3333, 0.1667, 0.4348], ["C", 0.5, 0.5, 0.4348], ["C", 0.6667, 0.8333, 0.4348], ["C", 0.5, 1.0, 0.4348], ["C", 0.6667, 0.3333, 0.4348], ["C", 0.8333, 0.6667, 0.4348], ["C", 0.8333, 0.1667, 0.4348], ["Si", 1.0, 0.5, 0.3919], ["Si", 0.1667, 0.8333, 0.3919], ["Si", 0.0, 0.0, 0.3919], ["Si", 0.1667, 0.3333, 0.3919], ["Si", 0.3333, 0.6667, 0.3919], ["Si", 0.3333, 0.1667, 0.3919], ["Si", 0.5, 0.5, 0.3919], ["Si", 0.6667, 0.8333, 0.3919], ["Si", 0.5, 1.0, 0.3919], ["Si", 0.6667, 0.3333, 0.3919], ["Si", 0.8333, 0.6667, 0.3919], ["Si", 0.8333, 0.1667, 0.3919], ["C", 0.1667, 0.6667, 0.3777], ["C", 0.3333, 0.0, 0.3777], ["C", 0.1667, 0.1667, 0.3777], ["C", 0.3333, 0.5, 0.3777], ["C", 0.5, 0.8333, 0.3777], ["C", 0.5, 0.3333, 0.3777], ["C", 0.6667, 0.6667, 0.3777], ["C", 0.8333, 0.0, 0.3777], ["C", 0.6667, 0.1667, 0.3777], ["C", 0.8333, 0.5, 0.3777], ["C", 0.0, 0.8333, 0.3777], ["C", 0.0, 0.3333, 0.3777], ["H", 0.1667, 0.6667, 0.3535], ["H", 0.3333, 0.0, 0.3535], ["H", 0.1667, 0.1667, 0.3535], ["H", 0.3333, 0.5, 0.3535], ["H", 0.5, 0.8333, 0.3535], ["H", 0.5, 0.3333, 0.3535], ["H", 0.6667, 0.6667, 0.3535], ["H", 0.8333, 0.0, 0.3535], ["H", 0.6667, 0.1667, 0.3535], ["H", 0.8333, 0.5, 0.3535], ["H", 0.0, 0.8333, 0.3535], ["H", 0.0, 0.3333, 0.3535], ["Si", 0.0073, 0.4999, 0.9994], ["Si", 0.1721, 0.8369, 0.9986], ["Si", 0.0009, 0.9989, 0.0007], ["Si", 0.168, 0.3302, 0.0007], ["Si", 0.3393, 0.6648, 0.9996], ["Si", 0.3361, 0.1627, 0.001], ["Si", 0.5002, 0.4945, 0.0018], ["Si", 0.6694, 0.8326, 0.9983], ["Si", 0.5035, 0.9954, 0.9993], ["Si", 0.6708, 0.3317, 0.0007], ["Si", 0.8367, 0.667, 0.9984], ["Si", 0.835, 0.168, 0.9998], ["C", 0.1724, 0.669, 0.013], ["C", 0.3379, 0.9984, 0.0142], ["C", 0.1678, 0.1641, 0.0139], ["C", 0.3336, 0.496, 0.0146], ["C", 0.5039, 0.8307, 0.0139], ["C", 0.5028, 0.3311, 0.0154], ["C", 0.6678, 0.6645, 0.0132], ["C", 0.8348, 0.9997, 0.0137], ["C", 0.6683, 0.1644, 0.0141], ["C", 0.8387, 0.501, 0.0129], ["C", 0.0028, 0.8333, 0.0135], ["C", 0.0032, 0.3319, 0.0143], ["Si", 0.168, 0.6677, 0.0562], ["Si", 0.3344, 0.9995, 0.0567], ["Si", 0.1664, 0.166, 0.057], ["Si", 0.3329, 0.4992, 0.0572], ["Si", 0.5008, 0.8328, 0.0566], ["Si", 0.5006, 0.3328, 0.0574], ["Si", 0.6668, 0.6664, 0.0564], ["Si", 0.833, 0.9997, 0.0566], ["Si", 0.6666, 0.1659, 0.0567], ["Si", 0.8345, 0.5007, 0.0562], ["Si", 0.0004, 0.8331, 0.0565], ["Si", 0.0006, 0.333, 0.0569], ["C", 0.1667, 0.5, 0.071], ["C", 0.3333, 0.8333, 0.071], ["C", 0.1667, 1.0, 0.071], ["C", 0.3333, 0.3333, 0.071], ["C", 0.5, 0.6667, 0.071], ["C", 0.5, 0.1667, 0.071], ["C", 0.6667, 0.5, 0.071], ["C", 0.8333, 0.8333, 0.071], ["C", 0.6667, 1.0, 0.071], ["C", 0.8333, 0.3333, 0.071], ["C", 0.0, 0.6667, 0.071], ["C", 0.0, 0.1667, 0.071], ["Si", 0.1667, 0.5, 0.1139], ["Si", 0.3333, 0.8333, 0.1139], ["Si", 0.1667, 1.0, 0.1139], ["Si", 0.3333, 0.3333, 0.1139], ["Si", 0.5, 0.6667, 0.1139], ["Si", 0.5, 0.1667, 0.1139], ["Si", 0.6667, 0.5, 0.1139], ["Si", 0.8333, 0.8333, 0.1139], ["Si", 0.6667, 1.0, 0.1139], ["Si", 0.8333, 0.3333, 0.1139], ["Si", 0.0, 0.6667, 0.1139], ["Si", 0.0, 0.1667, 0.1139], ["C", 0.1667, 0.6667, 0.1281], ["C", 0.3333, 0.0, 0.1281], ["C", 0.1667, 0.1667, 0.1281], ["C", 0.3333, 0.5, 0.1281], ["C", 0.5, 0.8333, 0.1281], ["C", 0.5, 0.3333, 0.1281], ["C", 0.6667, 0.6667, 0.1281], ["C", 0.8333, 0.0, 0.1281], ["C", 0.6667, 0.1667, 0.1281], ["C", 0.8333, 0.5, 0.1281], ["C", 0.0, 0.8333, 0.1281], ["C", 0.0, 0.3333, 0.1281], ["Si", 0.1667, 0.6667, 0.1708], ["Si", 0.3333, 0.0, 0.1708], ["Si", 0.1667, 0.1667, 0.1708], ["Si", 0.3333, 0.5, 0.1708], ["Si", 0.5, 0.8333, 0.1708], ["Si", 0.5, 0.3333, 0.1708], ["Si", 0.6667, 0.6667, 0.1708], ["Si", 0.8333, 0.0, 0.1708], ["Si", 0.6667, 0.1667, 0.1708], ["Si", 0.8333, 0.5, 0.1708], ["Si", 0.0, 0.8333, 0.1708], ["Si", 0.0, 0.3333, 0.1708], ["C", 1.0, 0.5, 0.1849], ["C", 0.1667, 0.8333, 0.1849], ["C", 0.0, 0.0, 0.1849], ["C", 0.1667, 0.3333, 0.1849], ["C", 0.3333, 0.6667, 0.1849], ["C", 0.3333, 0.1667, 0.1849], ["C", 0.5, 0.5, 0.1849], ["C", 0.6667, 0.8333, 0.1849], ["C", 0.5, 1.0, 0.1849], ["C", 0.6667, 0.3333, 0.1849], ["C", 0.8333, 0.6667, 0.1849], ["C", 0.8333, 0.1667, 0.1849], ["Si", 1.0, 0.5, 0.2277], ["Si", 0.1667, 0.8333, 0.2277], ["Si", 0.0, 0.0, 0.2277], ["Si", 0.1667, 0.3333, 0.2277], ["Si", 0.3333, 0.6667, 0.2277], ["Si", 0.3333, 0.1667, 0.2277], ["Si", 0.5, 0.5, 0.2277], ["Si", 0.6667, 0.8333, 0.2277], ["Si", 0.5, 1.0, 0.2277], ["Si", 0.6667, 0.3333, 0.2277], ["Si", 0.8333, 0.6667, 0.2277], ["Si", 0.8333, 0.1667, 0.2277], ["C", 0.1667, 0.6667, 0.242], ["C", 0.3333, 0.0, 0.242], ["C", 0.1667, 0.1667, 0.242], ["C", 0.3333, 0.5, 0.242], ["C", 0.5, 0.8333, 0.242], ["C", 0.5, 0.3333, 0.242], ["C", 0.6667, 0.6667, 0.242], ["C", 0.8333, 0.0, 0.242], ["C", 0.6667, 0.1667, 0.242], ["C", 0.8333, 0.5, 0.242], ["C", 0.0, 0.8333, 0.242], ["C", 0.0, 0.3333, 0.242], ["H", 0.1667, 0.6667, 0.2662], ["H", 0.3333, 0.0, 0.2662], ["H", 0.1667, 0.1667, 0.2662], ["H", 0.3333, 0.5, 0.2662], ["H", 0.5, 0.8333, 0.2662], ["H", 0.5, 0.3333, 0.2662], ["H", 0.6667, 0.6667, 0.2662], ["H", 0.8333, 0.0, 0.2662], ["H", 0.6667, 0.1667, 0.2662], ["H", 0.8333, 0.5, 0.2662], ["H", 0.0, 0.8333, 0.2662], ["H", 0.0, 0.3333, 0.2662], ["Al", 0.6946, 0.902, 0.723], ["Al", 0.5451, 0.0325, 0.8057], ["O", 0.4844, 0.1653, 0.8063], ["O", 0.848, 0.0717, 0.7429], ["Al", 0.0212, 0.78, 0.7715], ["Al", 0.4438, 0.8231, 0.8526], ["O", 0.6639, 0.8212, 0.7613], ["O", 0.6881, 0.8384, 0.9611], ["O", 0.6279, 0.8148, 0.6563], ["O", 0.4993, 0.4976, 0.6572], ["Al", 0.3398, 0.4945, 0.9446], ["O", 0.1943, 0.8709, 0.755], ["O", 0.8405, 0.6895, 0.9617], ["O", 0.1954, 0.1034, 0.7886], ["O", 0.6233, 0.0047, 0.7052], ["O", 0.6591, 0.2759, 0.8662], ["Sn", 0.8437, 0.4859, 0.7312], ["O", 0.1909, 0.1574, 0.91], ["O", 0.1791, 0.3264, 0.9612], ["Al", 0.1431, 0.1642, 0.679], ["O", 0.3655, 0.1865, 0.743], ["O", 0.569, 0.8516, 0.8152], ["O", 0.8555, 0.1955, 0.6554], ["O", 0.4963, 0.4019, 0.7792], ["Al", 0.1974, 0.8707, 0.9237], ["Sn", 0.6184, 0.6367, 0.6875], ["O", 0.8627, 0.3266, 0.7055], ["Al", 0.4824, 0.3863, 0.7391], ["Al", 0.8234, 0.2087, 0.926], ["Al", 0.0986, 0.6632, 0.83], ["Al", 0.7397, 0.879, 0.827], ["O", 0.8919, 0.3191, 0.8485], ["O", 0.9846, 0.6073, 0.8614], ["Al", 0.3857, 0.6217, 0.8933], ["O", 0.453, 0.809, 0.8965], ["Al", 0.0854, 0.1632, 0.9382], ["O", 0.0644, 0.0615, 0.8552], ["Al", 0.5487, 0.2913, 0.8377], ["O", 0.6574, 0.3295, 0.9641], ["O", 0.3863, 0.1578, 0.8624], ["O", 0.5294, 0.7449, 0.7074], ["O", 0.1475, 0.3033, 0.8166], ["O", 0.6515, 0.1067, 0.908], ["Al", 0.5091, 0.1557, 0.8917], ["Al", 0.4786, 0.8417, 0.6801], ["O", 0.7698, 0.5556, 0.8892], ["O", 0.6996, 0.6913, 0.82], ["O", 0.1274, 0.0227, 0.7068], ["O", 0.9032, 0.3831, 0.9087], ["Al", 0.384, 0.2145, 0.7834], ["O", 0.1306, 0.8039, 0.6582], ["O", 0.5228, 0.4398, 0.8501], ["O", 0.9854, 0.9107, 0.7569], ["O", 0.3549, 0.647, 0.9633], ["O", 0.2969, 0.1744, 0.6584], ["Al", 0.0643, 0.5234, 0.9266], ["Al", 0.1893, 0.4521, 0.7951], ["O", 0.6588, 0.3191, 0.6579], ["Al", 0.5062, 0.9466, 0.9253], ["O", 0.3879, 0.5753, 0.7984], ["O", 0.7349, 0.1555, 0.8088], ["O", 0.0269, 0.505, 0.6561], ["Al", 0.4843, 0.757, 0.7794], ["Al", 0.8008, 0.6054, 0.8058], ["Sn", 0.9807, 0.8336, 0.6861], ["O", 0.1224, 0.8931, 0.8885], ["O", 0.9971, 0.7373, 0.8103], ["Al", 0.8361, 0.8347, 0.945], ["O", 0.9944, 0.0023, 0.9617], ["Al", 0.8466, 0.429, 0.8737], ["O", 0.1485, 0.3178, 0.6549], ["Al", 0.1666, 0.6749, 0.682], ["Al", 0.7346, 0.1418, 0.8512], ["O", 0.7805, 0.9922, 0.8595], ["Al", 0.0823, 0.122, 0.817], ["Al", 0.1781, 0.0341, 0.746], ["O", 0.5169, 0.0025, 0.6558], ["O", 0.8723, 0.846, 0.9048], ["Al", 0.5789, 0.4751, 0.8911], ["O", 0.1812, 0.8578, 0.9624], ["O", 0.5092, 0.9784, 0.9631], ["O", 0.4773, 0.4649, 0.964], ["O", 0.0689, 0.683, 0.9168], ["O", 0.5215, 0.3119, 0.9112], ["O", 0.3229, 0.8249, 0.7034], ["O", 0.4695, 0.9265, 0.7718], ["Al", 0.852, 0.9484, 0.7678], ["O", 0.7454, 0.4287, 0.8166], ["O", 0.472, 0.5378, 0.9101], ["Al", 0.9601, 0.2643, 0.7377], ["O", 0.9981, 0.6648, 0.7076], ["O", 0.1579, 0.522, 0.7023], ["O", 0.8961, 0.992, 0.8055], ["O", 0.0613, 0.5101, 0.8062], ["O", 0.8173, 0.6803, 0.6583], ["O", 0.5395, 0.0154, 0.8487], ["Al", 0.4995, 0.3142, 0.9502], ["Al", 0.8648, 0.3522, 0.8072], ["O", 0.4011, 0.4675, 0.72], ["O", 0.1377, 0.3836, 0.7566], ["O", 0.2802, 0.7714, 0.8351], ["O", 0.0526, 0.2381, 0.7043], ["O", 0.7963, 0.8119, 0.7069], ["O", 0.3297, 0.6741, 0.7529], ["O", 0.3278, 0.7011, 0.6562], ["O", 0.6515, 0.4665, 0.7178], ["O", 0.8524, 0.6175, 0.7655], ["O", 0.0231, 0.4919, 0.9637], ["Al", 0.2703, 0.5136, 0.7304], ["O", 0.3783, 0.9982, 0.9128], ["Al", 0.9543, 0.7151, 0.8912], ["Al", 0.0352, 0.3629, 0.6787], ["Al", 0.3329, 0.8376, 0.7431], ["O", 0.3419, 0.1713, 0.9644], ["O", 0.8415, 0.1787, 0.9633], ["Sn", 0.6879, 0.1753, 0.6793], ["Al", 0.2125, 0.078, 0.8781], ["Al", 0.4988, 0.5657, 0.8277], ["O", 0.2238, 0.5172, 0.9139], ["Al", 0.9249, 0.0144, 0.8844], ["O", 0.9361, 0.136, 0.9129], ["O", 0.002, 0.0025, 0.6569], ["O", 0.4442, 0.6479, 0.8557], ["O", 0.8706, 0.3543, 0.7617]]}, "definitions": "The barrier for holes is the channel's valence edge less the insulator's, and that for electrons is the insulator's conduction edge less the channel's. By our own rule, the glass's valence edge passes over one filled level for every 20 anions, which in oxides usually puts it 0.2 to 0.7 eV under the highest, and with nitrogen can put it further. Its conduction edge passes over up to as many empty levels that are spread over fewer than ten atoms.", "run_times": ["r²SCAN and HSE06 on the channel's crystal (8 atoms): 8 s on 16 vCPUs (Intel Xeon).", "melt, quench and vibrations of the glass with PET-MAD, 6 runs (125 atoms): 1,728 to 5,541 s each on 4 vCPUs (AMD EPYC, Intel Xeon).", "r²SCAN relaxation of the glass in the DFT code, 6 runs (125 atoms): 141 to 239 s each on 16 vCPUs (AMD EPYC).", "levels of the glass in the DFT code, once with HSE06 and twice with dielectric-dependent PBE0, 6 runs (125 atoms): 172 to 336 s each on 16 vCPUs (AMD EPYC, Intel Xeon).", "melt and quench of the insulator on the channel with PET-MAD, 10 runs (292 atoms): 1,385 to 2,320 s each on 16 vCPUs (AMD EPYC).", "r²SCAN relaxation of the stack in the DFT code, 10 runs (388 atoms): 195 to 873 s each on 16 vCPUs (AMD EPYC, Intel Xeon)."]}